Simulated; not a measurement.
{"formula": "SrCaSn", "space_group": "Pnma", "property": "dielectric response", "method": {"name": "r²SCAN perturbation theory, at 0 K", "program": "dft", "known_error": "In our tests against measurements, in r²SCAN, electronic permittivities of main-group and closed-shell compounds were typically 4% too high (65 crystals), and static ones from 20 to 40 were 16% off (20, mostly measured at room temperature)."}, "notes": ["In our tests on crystals that have gaps under 1.5 eV and no Pb or Bi, the electronic permittivity was up to 40% off.", "The indices and the reflectance, at normal incidence, hold well below the gap and above the vibrations, and the polarisability is by Clausius and Mossotti's relation. A single permittivity is a mean over directions, and the single index and the reflectance follow from the mean electronic permittivity. The principal indices are listed lowest first, and the birefringence is their spread.", "Tensors have x along a and y in the plane of a and b, and a Born tensor is that of the atom at its site's listed position, with a row for each direction of the field.", "The listed frequencies are harmonic, at Γ and transverse, with each degenerate set given once. Stability away from Γ wasn't calculated.", "The values leave out spin–orbit coupling."], "caution": "Some of these results are doubtful; see the notes after them.", "values": {"static_permittivity": 23.0, "electronic_permittivity": 13.1, "ionic_permittivity": 9.88, "refractive_index": 3.62, "principal_refractive_indices": [3.599, 3.606, 3.647], "birefringence": 0.049, "reflectance_below_the_gap": 0.321, "electronic_polarisability_Å3_per_formula_unit": 20.1, "static_permittivity_tensor": [[23.4, 0, 0], [0, 23.2, 0], [0, 0, 22.3]], "electronic_permittivity_tensor": [[13.3, 0, 0], [0, 13.0, 0], [0, 0, 13.0]], "born_charges_e": [{"site": "Sr", "mean": 2.22, "tensor": [[2.11, 0, 0.02], [0, 2.39, 0], [0.11, 0, 2.16]]}, {"site": "Ca", "mean": 1.68, "tensor": [[1.72, 0, -0.02], [0, 1.57, 0], [-0.04, 0, 1.74]]}, {"site": "Sn", "mean": -3.9, "tensor": [[-3.83, 0, 0.01], [0, -3.96, 0], [-0.21, 0, -3.9]]}], "infrared_active_frequencies_cm-1": [69, 70, 93, 94, 96, 109, 112, 148, 159, 173, 180, 181], "permittivity_that_each_adds": [0.28, 0.31, 2.86, 1.74, 2.17, 0.28, 0.56, 0.57, 0.12, 0.52, 0.42, 0.05], "other_optical_frequencies_cm-1": [64, 64, 77, 78, 79, 81, 86, 87, 87, 89, 94, 95, 99, 117, 153, 163, 174, 176, 182, 189, 189], "highest_polar_longitudinal_frequency_cm-1": 192}, "structure": {"cell": {"a": 8.455, "b": 5.17, "c": 9.609}, "sites": [["Sr", "4c", 0.0211, 0.25, 0.1821], ["Ca", "4c", 0.1488, 0.25, 0.5714], ["Sn", "4c", 0.2652, 0.25, 0.8916]], "relaxed_in": "r²SCAN", "starting_structure": "a measured one from the Crystallography Open Database"}, "ground_state": {"method": "r²SCAN", "program": "dft", "energy_above_hull_meV_per_atom": 0, "magnetic_order": "none"}, "notes_on_the_results": {"notes": ["The k-mesh may be coarse for the vibrations. It wasn't refined further, since a small error in their forces would change the static permittivity by under 4%.", "The least direct gap is only 0.60 eV in r²SCAN, whose gaps are usually too narrow, so the electronic permittivity and the figures that follow from it may be too large. In our tests r²SCAN's ε∞ was 7% above measurement in GaAs, but 29% in Cu₂O, whose band edge has d states.", "Of the 9.88 that the ions add to the mean permittivity, 2.86 comes from the vibration at 93 cm⁻¹ (kinetic energy 61% Sr and 38% Sn), 2.17 from that at 96 cm⁻¹ (58% Sr and 40% Sn) and 1.74 from that at 94 cm⁻¹ (51% Sr and 47% Sn). The lowest vibration that adds 0.1 or more is at 69 cm⁻¹ (59% Sn, 22% Sr and 19% Ca), and adds 0.28. The polar vibrations' mean frequency, weighted by what each adds and taken over inverse squares, is 99 cm⁻¹.", "The lowest optical vibration's kinetic energy is 59% Sn and 33% Sr, and the highest one's 87% Ca and 11% Sr.", "The structure's symmetry forbids piezoelectricity.", "The remaining notes are on the crystal's structure and ground state.", "At its size, the gap in r²SCAN is typically 20 to 40% too narrow, by our tests, and can be under half the real one."]}, "run_times": {"this_property": ["r²SCAN DFPT Γ-point phonons, permittivity and Born charges with their ground state (12 atoms, 90 k-points, further k-points of its own for the field's response): 2.3 min on 16 vCPUs (AMD EPYC)."]}}